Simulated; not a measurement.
{"formula": "C6H8N10", "space_group": "P2_1/c", "property": "electric field gradients and quadrupole couplings", "method": {"name": "r²SCAN+rVV10", "program": "dft", "known_error": "In our tests on 74 crystals, 83 quadrupole couplings of various elements lay typically 10% from the measured ones, and within 25% four times in five, though small ones can be far off."}, "notes": ["The gradients are for atoms at rest. Vzz is the tensor's principal value of largest size. A coupling is the size of eQVzz/h, for the isotope's tabulated quadrupole moment Q (Stone, IAEA, INDC(NDS)-0833, 2021). A site's number counts its element's sites in the structure's order.", "Our tests had no ²H, and no ¹⁴N in a molecule. Where water or a CH₃, NH₃ or NH₄ group turns, a measured coupling is an average, and can be far smaller.", "The remaining notes are on the crystal's structure and ground state.", "In a crystal of molecules, the gap in r²SCAN+rVV10 was typically 35 to 45% narrower than by G₀W₀ in our tests."], "caution": "Some of these results are doubtful; see the notes after them.", "structure": {"cell": {"a": 5.88, "b": 7.877, "c": 10.015, "beta": 103.52}, "sites": [["C", "4e", 0.0903, 0.0689, 0.0152], ["C", "4e", 0.2089, 0.1697, 0.4727], ["C", "4e", 0.4224, 0.1736, 0.1487], ["H", "4e", 0.0572, 0.0267, 0.3098], ["H", "4e", 0.3165, 0.5543, 0.9091], ["H", "4e", 0.2901, 0.7469, 0.7039], ["H", "4e", 0.3884, 0.546, 0.1899], ["N", "4e", 0.0487, 0.2058, 0.936], ["N", "4e", 0.1772, 0.0261, 0.4], ["N", "4e", 0.273, 0.0409, 0.1186], ["N", "4e", 0.3948, 0.1781, 0.5804], ["N", "4e", 0.3919, 0.6534, 0.2465]], "relaxed_in": "r²SCAN+rVV10", "starting_structure": "a measured one from the Crystallography Open Database"}, "values": {"sites": {"C1": {"Vzz_1e21_V_per_m2": 3.38, "asymmetry": 0.3}, "C2": {"Vzz_1e21_V_per_m2": 2.99, "asymmetry": 0.09}, "C3": {"Vzz_1e21_V_per_m2": 3.0, "asymmetry": 0.08}, "H1": {"Vzz_1e21_V_per_m2": 3.74, "asymmetry": 0.15, "isotope": "2H", "quadrupole_coupling_size_MHz": 0.258, "highest_NQR_line_MHz": 0.203}, "H2": {"Vzz_1e21_V_per_m2": 2.99, "asymmetry": 0.2, "isotope": "2H", "quadrupole_coupling_size_MHz": 0.206, "highest_NQR_line_MHz": 0.165}, "H3": {"Vzz_1e21_V_per_m2": 3.21, "asymmetry": 0.16, "isotope": "2H", "quadrupole_coupling_size_MHz": 0.222, "highest_NQR_line_MHz": 0.175}, "H4": {"Vzz_1e21_V_per_m2": 3.3, "asymmetry": 0.17, "isotope": "2H", "quadrupole_coupling_size_MHz": 0.228, "highest_NQR_line_MHz": 0.181}, "N1": {"Vzz_1e21_V_per_m2": -6.96, "asymmetry": 0.38, "Vzz_axis": "at 55° to its shortest bond (to C)", "isotope": "14N", "quadrupole_coupling_size_MHz": 3.44, "highest_NQR_line_MHz": 2.91}, "N2": {"Vzz_1e21_V_per_m2": -7.24, "asymmetry": 0.34, "Vzz_axis": "at 81° to the line to its nearest atom, an H", "isotope": "14N", "quadrupole_coupling_size_MHz": 3.58, "highest_NQR_line_MHz": 2.98}, "N3": {"Vzz_1e21_V_per_m2": -7.14, "asymmetry": 0.34, "Vzz_axis": "at 54° to its shortest bond (to C)", "isotope": "14N", "quadrupole_coupling_size_MHz": 3.53, "highest_NQR_line_MHz": 2.95}, "N4": {"Vzz_1e21_V_per_m2": -5.78, "asymmetry": 0.85, "Vzz_axis": "at 58° to its shortest bond (to C)", "isotope": "14N", "quadrupole_coupling_size_MHz": 2.85, "highest_NQR_line_MHz": 2.75}, "N5": {"Vzz_1e21_V_per_m2": -6.71, "asymmetry": 0.37, "Vzz_axis": "at 83° to the line to its nearest atom, an H", "isotope": "14N", "quadrupole_coupling_size_MHz": 3.31, "highest_NQR_line_MHz": 2.79}}}, "ground_state": {"method": "r²SCAN+rVV10", "program": "dft", "energy_above_hull_meV_per_atom": 41, "magnetic_order": "none"}, "notes_on_the_results": {"notes": ["By Löwdin's projections, N1's p orbital along the axis of Vzz holds 1.58 electrons, and the two across it 1.21 each on average; N2's p orbital along the axis of Vzz holds 1.65 electrons, and the two across it 1.28 each on average; N3's p orbital along the axis of Vzz holds 1.58 electrons, and the two across it 1.20 each on average. These counts move charge from anions to cations, so they compare only between sites with like neighbours, and to about 0.03 electron. In our tests such counts followed large changes of a gradient, but not always those of about 10%.", "Where the asymmetry is near 1, Vzz's sign and axis say little.", "The remaining notes are on the crystal's structure and ground state.", "Its volume ends 5% smaller than in the measured structure from which it began. The calculation leaves out thermal and zero-point expansion."]}, "run_times": {"this_property": ["r²SCAN+rVV10 single point with electric field gradients (48 atoms, 90 k-points): 12 s on 16 vCPUs (AMD EPYC).", "r²SCAN+rVV10 single point (48 atoms, 90 k-points): 23 s on 16 vCPUs (AMD EPYC).", "Together these used 9.3 vCPU-minutes."]}}